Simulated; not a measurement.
{"formula": "K2LiGaAs2", "space_group": "Cmce", "property": "relaxed structure and formation energy", "method": {"name": "r²SCAN", "program": "dft", "known_error": "On compounds other than oxides and halides in our tests, it missed measured formation enthalpies by 0.06 eV per atom and volumes by 1.6% on average. Its competing phases and elements may have used any of our builds. Put on one zero, their energies agreed within 0.13 meV per atom in nine of ten, but about one magnetic run in fifty ended in another state."}, "notes": ["A learned potential took the relaxation's first steps, and DFT finished it. No distortion of lower symmetry was looked for, except any that an order of spins or orbitals brings, so the crystal may be unstable against one.", "The hull is built from a list of measured and predicted phases of these elements, in the same method. Most of those were relaxed by a learned potential and then loosely by DFT, which in a few left the potential's cell as it was.", "A label such as K1 counts that element's sites, in the structure's order.", "Our list of phases has no other structure of this formula, so none was compared.", "The gap in r²SCAN is typically 20 to 30% too narrow, by our tests."], "values": {"formation_energy_eV_per_atom": -0.725, "energy_above_hull_meV_per_atom": 0, "cohesive_energy_eV_per_atom": 2.7, "band_gap_eV": 1.31, "gap_is_direct": false, "least_direct_gap_eV": 1.34, "density_g_per_cm3": 3.41, "volume_Å3_per_atom": 24.73, "magnetic_order": "none", "dimensions_of_bonding": 3, "is_polar": false, "nearest_neighbours_Å": {"Ga–As": 2.54, "Li–As": 2.66, "K–As": 3.3}, "neighbours": {"K1": "5 As (2 at 3.35, 2 at 3.36 and 1 at 3.58 Å), 2 Ga at 3.41 Å and 2 Li at 3.47 Å [1 more As at 4.07 Å]", "K2": "5 As at 3.30 to 3.61 Å, 2 Li at 3.31 Å and 2 Ga at 3.56 Å [1 more As at 4.07 Å]", "Li": "4 As (2 at 2.66 and 2 at 2.74 Å), 1 Li at 2.99 Å and 3 Ga (1 at 3.09 and 2 at 3.12 Å) [LiAs₄ tetrahedron, angles 103 to 116°]", "Ga": "4 As (2 at 2.54 and 2 at 2.57 Å) and 3 Li (1 at 3.09 and 2 at 3.12 Å) [GaAs₄ tetrahedron, angles 99 to 112°]", "As1": "2 Ga at 2.57 Å, 2 Li at 2.66 Å and 5 K (2 at 3.34, 2 at 3.35 and 1 at 3.58 Å)", "As2": "2 Ga at 2.54 Å, 2 Li at 2.74 Å and 5 K at 3.30 to 3.61 Å"}, "shortest_distances_of_other_pairs_Å": {"Ga–Ga": 3.28, "K–K": 3.9}, "lowest_mixture_of_other_formulas": [{"formula": "K3Ga2As3", "space_group": "Cmce", "share_of_atoms": 0.444, "formation_energy_eV_per_atom": -0.612, "structure_is_by_analogy": true}, {"formula": "K3GaAs2", "space_group": "Ibam", "share_of_atoms": 0.333, "formation_energy_eV_per_atom": -0.598, "structure_is_from": "Alexandria"}, {"formula": "Li3As", "space_group": "P6_3/mmc", "share_of_atoms": 0.222, "formation_energy_eV_per_atom": -0.823, "structure_is_from": "the Materials Project"}], "energy_above_that_mixture_meV_per_atom": -71}, "measured": ["Measured at an unlisted temperature: a = 12.445 Å, b = 15.243 Å and c = 6.232 Å (Zeitschrift für Kristallographie 210, 528, 1995; COD 8103894). The relaxed volume is 0.4% larger. In the measured cell, the relaxed fractional coordinates put every atom within 0.09 Å of its measured place. One Li atom's nearest Li in the measured crystal lies at 3.16 Å, and in the relaxed one those two lie 2.99 Å apart. Either the calculation or the measurement may be at fault, since published coordinates are often much less sure than the cell.", "Measured: volume 24.63 Å³/atom (diffraction)."], "structure": {"cell": {"a": 12.453, "b": 15.299, "c": 6.23}, "sites": [["K", "8e", 0.25, 0.1731, 0.25], ["K", "8f", 0, 0.1716, 0.7184], ["Li", "8d", 0.3798, 0, 0], ["Ga", "8d", 0.1317, 0, 0], ["As", "8e", 0.25, 0.407, 0.25], ["As", "8f", 0, 0.0926, 0.2111]], "relaxed_in": "r²SCAN", "before_relaxation": {"source": "a measured one from the Crystallography Open Database", "space_group": "Cmce", "cell": {"a": 12.445, "b": 15.243, "c": 6.232}, "sites": [["K", "8e", 0.25, 0.1749, 0.25], ["K", "8f", 0, 0.1727, 0.7196], ["Li", "8d", 0.373, 0, 0], ["Ga", "8d", 0.1318, 0, 0], ["As", "8e", 0.25, 0.407, 0.25], ["As", "8f", 0, 0.0934, 0.2124]]}}, "notes_on_the_results": {"notes": ["Through its 4 As, Li shares edges with 1 Li and 3 Ga, and corners with 2 Li (Li–As–Li 115°) and 2 Ga. Through its 4 As, Ga shares edges with 3 Li and 1 Ga, and corners with 2 Li and 2 Ga (Ga–As–Ga 113°). That count leaves out K.", "The formation energy is relative to bcc K, bcc Li, α-Ga and black As (not its usual form).", "The relaxed crystal is itself among the listed phases, one from the Materials Project, and the Materials Project or the COD lists a sample in its space group.", "No moments survive from a start with parallel spins.", "The band gap is indirect, from the zone-boundary point k = (0, 1, 0) to Γ. The least direct gap lies at Γ. Here k is in the reciprocal axes of the conventional cell."]}, "run_times": {"relaxation_and_ground_state": ["r²SCAN single point (24 atoms, 16 k-points, spin-polarised): 30 s on 4 vCPUs (AMD EPYC).", "r²SCAN single point (24 atoms, 72 k-points): 14 s on 16 vCPUs (AMD EPYC).", "r²SCAN relaxation (24 atoms, 16 k-points, 4 steps): 11 s on 16 vCPUs (AMD EPYC).", "r²SCAN single point with band energies (24 atoms, 16 k-points, bands at 49 k-points): 20 s on 16 vCPUs (AMD EPYC).", "r²SCAN single point with band energies (24 atoms, 16 k-points, bands at 8 k-points): 23 s on 4 vCPUs (AMD EPYC).", "Together these used 16 vCPU-minutes."]}}